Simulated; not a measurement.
{"formula": "Li2B6O9F2", "space_group": "Cc", "property": "point defect", "of": {"defect": "interstitial H"}, "method": {"name": "r²SCAN supercell at one k-point, searched from several starting structures in PBEsol, corrected for its size, and set against HSE06's band edges", "program": "VASP 6.6.1, with our DFT code for the band edges and the permittivity, and pydefect 0.10.1 for the correction", "known_error": "Hydrogen's levels were 0.07 eV from measured ones on average in eight semiconductors, though in wide gaps it came out deep where a shallow state is also seen; formation energies were 0.5 eV off for Schottky and Frenkel pairs, nearly all in halides, and a like calculation of neutral oxygen vacancies was 0.8 eV off."}, "notes": ["Charges from +1 to −1 were calculated, in a supercell of 114 atoms whose images lie 10.9 Å apart. There, at one mean-value k-point, away from Γ, VASP relaxed 13 defect structures with PBEsol, and then, with r²SCAN, the best at each charge that the defect held. A relaxation stops, often at its first step in the second functional, once it is predicted to gain under 4 meV more in the first or 8 meV in the second, and that gain is counted. One that runs out of steps may have up to 50 meV left. The size correction (after Kumagai and Oba) uses a static permittivity of 4.5 to 4.9 by axis.", "Only its likeliest places were calculated, so a lower one may have been missed. Only the nearest neighbours are listed, so longer bonds may be left out. HSE06 often makes so wide a gap too narrow, by a few tenths of an eV or, in the widest, by over 2 eV, so levels may lie further from one edge or both than is given, and one just inside the true gap may be missed. The edges' error also passes into the formation energies of charged states, and of those with a shallow or localised carrier.", "The remaining notes are on the crystal's structure and ground state.", "The gap in r²SCAN is typically 20 to 30% too narrow, by our tests."], "values": {"host_band_gap_eV": 8.12, "stable_charges": [1, -1], "transition_levels": [{"charges": "+1/-1", "above_valence_band_eV": 4.38, "below_conduction_band_eV": 3.73}], "formation_energy_with_fermi_level_at_valence_band_top_eV": {"+1": -2.21, "-1": 6.56}, "formation_energy_with_fermi_level_in_mid_gap_eV": 1.85, "growth_for_these_energies": {"favours_the_defect": "most", "chemical_potentials_from_elements_at_0_K_eV": {"H": -0.71}, "in_equilibrium_with": ["H₂ gas at 1000 K and 1 bar"]}}, "structure": {"cell": {"a": 4.817, "b": 16.19, "c": 10.027, "beta": 91.91}, "sites": [["Li", "4a", 0, 0.036, 0], ["Li", "4a", 0.0807, 0.2545, 0.17], ["B", "4a", -0.007, 0.0951, 0.707], ["B", "4a", 0.039, 0.3683, 0.6027], ["B", "4a", 0.2295, 0.2573, 0.4608], ["B", "4a", 0.245, 0.4663, 0.765], ["B", "4a", 0.3429, 0.1634, 0.8754], ["B", "4a", 0.4835, 0.148, 0.3419], ["O", "4a", 0.0235, 0.269, 0.3651], ["O", "4a", 0.1549, 0.4178, 0.868], ["O", "4a", 0.1813, 0.153, 0.7664], ["O", "4a", 0.192, 0.4442, 0.6355], ["O", "4a", 0.2514, 0.3057, 0.5701], ["O", "4a", 0.342, 0.1174, 0.9892], ["O", "4a", 0.3822, 0.1636, 0.2157], ["O", "4a", 0.3951, 0.4656, 0.3027], ["O", "4a", 0.4248, 0.1974, 0.4483], ["F", "4a", 0.1241, 0.054, 0.6004], ["F", "4a", 0.2654, 0.3597, 0.1516]], "relaxed_in": "r²SCAN", "starting_structure": "a calculated one from the Materials Project"}, "ground_state": {"method": "r²SCAN", "program": "our DFT code", "energy_above_hull_meV_per_atom": 0, "magnetic_order": "none"}, "notes_on_the_results": {"notes": ["Aligned by the mean electrostatic potential, HSE06's valence-band top lies 0.85 eV below r²SCAN's, and its conduction-band bottom 0.34 eV above r²SCAN's, whose gap is 6.93 eV with the supercell's settings. Unless it is said below, a deep level stays put while those edges move, so its depth changes by that edge's shift.", "The level (+1/−1) takes more than one electron at once (negative U), and there the charge 0 lies 1.64 eV higher.", "At a charge of +1, it has 1 F at 1.05 Å and 1 O at 1.34 Å. At a charge of −1, it has 1 B at 1.21 Å, and one F atom has moved 1.9 Å away from it.", "With the Fermi level at the valence-band top, the formation energy is 3.82 eV at a charge of 0. By these runs that charge is never stable.", "H₂ is taken as no richer than at 1000 K and 1 bar, and all else is at 0 K. Steam and hydrogen's other gaseous compounds are counted only as solids at 0 K, so in a crystal that hydrogen reduces easily the true formation energy is higher. With the Fermi level less than 2.21 eV above the valence-band top, or less than 1.55 eV below the conduction-band bottom, its energy is below zero, so it would form until it had pushed the Fermi level back."]}, "run_times": {"this_property": ["Our DFT code, r²SCAN single point (38 atoms, 30 k-points): 26 s on 4 vCPUs (Intel Xeon).", "Our DFT code, HSE06 single point with band energies (38 atoms, 20 k-points, bands at 1 k-point): 94 s on 16 vCPUs (AMD EPYC).", "Our DFT code, r²SCAN single point with band energies (38 atoms, 48 k-points, bands at 4 k-points): 9 s on 16 vCPUs (AMD EPYC).", "Our DFT code, r²SCAN DFPT Γ-point phonons, permittivity and Born charges with their ground state (38 atoms, 30 k-points, further k-points of its own for the field's response): 99 s on 16 vCPUs (AMD EPYC).", "pydefect, finite-size charge corrections, 13 runs: 2 to 3 s each on 4 vCPUs, summing to 29 s.", "Its runs, timed or not, include those on the perfect crystal, and any on an element, but not those behind its hull of competing phases."]}}